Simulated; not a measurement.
{"formula": "Hf2NbIn", "space_group": "P4/mmm", "property": "Bader charges", "method": {"name": "r²SCAN, with Bader's analysis of the density", "program": "our DFT code", "known_error": "In our tests on over 100 crystals, our DFT code's and VASP's mean charges of an element differed by 0.01 e in the median, and by about 0.3 e at most, in perchlorates, where our DFT code's match a calculation with all the electrons."}, "notes": ["A Bader charge is not an oxidation state: in a salt it's usually smaller, and in an alloy it also counts how the atoms share the space.", "Our own script averages the atoms' charges, and gives any maximum of the density on a bond between two like atoms of a non-metal or metalloid to those atoms.", "Electrons between the atoms, as in an electride, count as an atom's unless the density has a maximum there.", "The values leave out spin–orbit coupling."], "values": {"mean_charges_e": {"Hf": 0.78, "Nb": -0.57, "In": -0.99}, "mean_basin_volumes_Å3": {"Hf": 18.1, "Nb": 21.7, "In": 25.8}}, "structure": {"cell": {"a": 3.517, "c": 6.753}, "sites": [["Hf", "2g", 0, 0, 0.231], ["Nb", "1c", 0.5, 0.5, 0], ["In", "1d", 0.5, 0.5, 0.5]], "relaxed_in": "r²SCAN", "starting_structure": "a calculated one from the Open Quantum Materials Database"}, "ground_state": {"method": "r²SCAN", "program": "our DFT code", "energy_above_hull_meV_per_atom": 0, "magnetic_order": "none"}, "run_times": {"this_property": ["Our DFT code, r²SCAN single point with Bader charges (4 atoms, 2,560 k-points): 30 s on 4 vCPUs (AMD EPYC)."]}}